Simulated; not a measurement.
{"formula": "Fe2AlGe", "space_group": "Pm-3m", "property": "orbital make-up of the electronic states", "method": {"name": "r²SCAN, with Löwdin's projections of the states", "program": "our DFT code", "known_error": "In our tests on 61 crystals, our DFT code and VASP agreed within 0.05 eV on a centre and 1 point on a share nine times in ten, but another choice of orbitals often changes a share by 10 to 60% of itself, and typically moves a centre by 0.1 eV, or by 0.3 for an early metal's d and 0.7 for a metal's p."}, "notes": ["Our DFT code projects the states on free atoms' orbitals, made orthogonal by Löwdin's method, and our own script averages over energy, so counts and shares are approximate.", "A shell's centre is the mean energy of the middle 80% of its filled states, over all its element's atoms, and its marks are the means around their 10% and 90% points. Its count includes its share of the bonds, so a formally empty shell has one too.", "Energies are from the Fermi level, and states are counted down to −12 eV, or −17 for Al 3p, Ge 4s and Ge 4p. A shell may have gaps between its marks, so its centre is a mean and needn't be a level. Weight in a distant band can pull a mark far out, and the centre too.", "Densities of states are of both spins, and are converged to about 5%, except beside narrow peaks and in dips. Those at the Fermi level are averaged over about 0.1 eV, so beside a steep edge they take in its tail.", "The rest of the states lies in shells that aren't named, such as most elements' outer s, or in no orbital, as between the atoms. Most metals' empty p shells aren't projected on, so their neighbours' counts and shares take in part of that weight.", "The remaining notes are on the crystal's structure and ground state.", "r²SCAN puts the magnetic metals Cr, Fe and Co too low in energy beside many of their compounds, so one that has been made can seem unstable, most of all where that element is among its competing phases.", "r²SCAN can give a metal moments that are too large, or that the real one lacks, and can choose the wrong order."], "caution": "The crystal's structure or ground state is in some doubt; see the notes after the results.", "structure": {"cell": {"a": 5.768}, "sites": [["Fe", "8g", 0.256, 0.256, 0.256], ["Al", "1a", 0, 0, 0], ["Al", "3d", 0.5, 0, 0], ["Ge", "1b", 0.5, 0.5, 0.5], ["Ge", "3c", 0, 0.5, 0.5]], "relaxed_in": "r²SCAN", "starting_structure": "a calculated one from the Open Quantum Materials Database"}, "values": {"filled_shells": {"Fe 3d": {"electrons_per_atom": 7.1, "centre_eV": -1.99, "lower_mark_eV": -4.4, "upper_mark_eV": -0.5}, "Al 3p": {"electrons_per_atom": 2.3, "centre_eV": -4.38, "lower_mark_eV": -9.3, "upper_mark_eV": -1.3}, "Ge 4s": {"electrons_per_atom": 1.3, "centre_eV": -10.13, "lower_mark_eV": -12.7, "upper_mark_eV": -5.4}, "Ge 4p": {"electrons_per_atom": 2.9, "centre_eV": -4.96, "lower_mark_eV": -8.7, "upper_mark_eV": -1.7}}, "states_at_the_fermi_level_per_eV_per_atom": 0.38, "mean_states_per_eV_per_atom_in_ranges_from_the_fermi_level": {"−1.5 to 0 eV": 1.05, "−0.3 to 0 eV": 0.46, "0 to 0.3 eV": 0.4, "0 to 1.5 eV": 0.56}, "shares_at_the_fermi_level_percent": {"Fe 3d": 81, "Al 3p": 5, "Ge 4p": 4, "the rest": 9}, "states_at_the_fermi_level_per_eV_per_atom_of_its_element": {"Fe 3d": 0.61, "Al 3p": 0.073, "Ge 4s": 0.006, "Ge 4p": 0.067}}, "ground_state": {"method": "r²SCAN", "program": "our DFT code", "energy_above_hull_meV_per_atom": 195, "magnetic_order": "ferrimagnetic", "kind_of_order_is_decided_in_this_method": false}, "notes_on_the_results": {"notes": ["Within 1.5 eV of the Fermi level the density of states, per eV and atom and averaged over about 0.1 eV, is highest (1.66) at −0.75 eV. It stays above half of that from −1.18 to −0.38 eV. Within 1.5 eV of the Fermi level it is lowest (0.26) at +0.80 eV.", "The remaining notes are on the crystal's structure and ground state.", "The magnetic order is undecided, since the lowest states are too close to rank with confidence.", "In its magnetic order, a distortion strains the crystal by up to 0.2% and shifts atoms by up to 0.08 Å, which is averaged out in the structure that is given."]}, "run_times": {"this_property": ["Our DFT code, r²SCAN single point with density of states (16 atoms, 6×6×6 k-mesh, 12×12×12 k-mesh for the density of states, spin-polarised): 2.2 min on 16 vCPUs (AMD EPYC)."]}}